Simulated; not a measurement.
{"formula": "Zr5P2Se4", "space_group": "R-3m", "property": "relaxed structure and formation energy", "method": {"name": "r²SCAN+rVV10", "program": "dft", "known_error": "On layered crystals in our tests, it missed measured formation enthalpies by 0.08 eV per atom and volumes by 1.9% on average. Its competing phases and elements may have used any of our builds. Put on one zero, their energies agreed within 0.13 meV per atom in nine of ten, but about one magnetic run in fifty ended in another state."}, "notes": ["A learned potential took the relaxation's first steps, and DFT finished it. No distortion of lower symmetry was looked for, except any that an order of spins or orbitals brings, so the crystal may be unstable against one.", "The hull is built from a list of measured and predicted phases of these elements, in the same method. Most of those were relaxed by a learned potential and then loosely by DFT, which in a few left the potential's cell as it was.", "In our tests the cohesive energies of 22 transition metals missed by 0.4 eV per atom on average, and a compound carries its elements' errors in proportion.", "The states at the Fermi level are averaged over about 0.1 eV.", "A label such as Zr1 counts that element's sites, in the structure's order.", "Our list of phases has no other structure of this formula, so none was compared."], "structure": {"cell": {"a": 3.691, "c": 58.204}, "sites": [["Zr", "3a", 0, 0, 0], ["Zr", "6c", 0, 0, 0.0624], ["Zr", "6c", 0, 0, 0.446], ["P", "6c", 0, 0, 0.2466], ["Se", "6c", 0, 0, 0.1408], ["Se", "6c", 0, 0, 0.3633]], "relaxed_in": "r²SCAN+rVV10", "before_relaxation": {"source": "a guess, made by putting other elements into another crystal's structure, and relaxing or resizing it with learned potentials", "space_group": "R-3m", "cell": {"a": 3.715, "c": 59.76}, "sites": [["Zr", "3a", 0, 0, 0], ["Zr", "6c", 0, 0, 0.0605], ["Zr", "6c", 0, 0, 0.4427], ["P", "6c", 0, 0, 0.2493], ["Se", "6c", 0, 0, 0.1366], ["Se", "6c", 0, 0, 0.3625]]}}, "values": {"formation_energy_eV_per_atom": -1.563, "energy_above_hull_meV_per_atom": 56, "cohesive_energy_eV_per_atom": 5.91, "band_gap_eV": 0.0, "states_at_fermi_level_per_eV_per_atom": 0.27, "unenhanced_sommerfeld_coefficient_mJ_per_K2_per_mol_of_atoms": 0.64, "density_g_per_cm3": 6.05, "volume_Å3_per_atom": 20.81, "magnetic_order": "none", "dimensions_of_bonding": 2, "is_polar": false, "nearest_neighbours_Å": {"Zr–P": 2.56, "Zr–Se": 2.69}, "neighbours": {"Zr1": "6 Se at 2.75 Å and 8 Zr (2 at 3.63 and 6 at 3.69 Å) [ZrSe₆ octahedron, angles 84 to 96°]", "Zr2": "3 P at 2.56 Å and 3 Se at 2.84 Å [ZrP₃Se₃ octahedron, angles 81 to 93°]", "Zr3": "3 P at 2.61 Å and 3 Se at 2.69 Å [ZrP₃Se₃ octahedron]", "P": "6 Zr (3 at 2.56 and 3 at 2.61 Å)", "Se1": "3 Zr at 2.69 Å", "Se2": "6 Zr (3 at 2.75 and 3 at 2.84 Å)"}, "shortest_distances_of_other_pairs_Å": {"Zr–Zr": 3.62}, "lowest_mixture_of_other_formulas": [{"formula": "Zr3PSe3", "space_group": "I4_132", "share_of_atoms": 0.636, "formation_energy_eV_per_atom": -1.639, "structure_is_by_analogy": true}, {"formula": "ZrP", "space_group": "P6_3/mmc", "share_of_atoms": 0.182, "formation_energy_eV_per_atom": -1.574, "structure_is_from": "the Materials Project"}, {"formula": "ZrSe", "space_group": "P-6m2", "share_of_atoms": 0.182, "formation_energy_eV_per_atom": -1.592, "structure_is_from": "the Materials Project"}], "energy_above_that_mixture_meV_per_atom": 56}, "notes_on_the_results": {"notes": ["Through its 6 Se, Zr1 shares faces with 2 Zr, edges with 6 Zr, and corners with 12 Zr (Zr–Se–Zr 135°). Through its 3 P and 3 Se, Zr2 shares a face with 1 Zr, edges with 9 Zr, and corners with 9 Zr (Zr–P/Se–Zr 135 to 178°). Through its 3 P and 3 Se, Zr3 shares edges with 9 Zr, and corners with 3 Zr (Zr–P–Zr 178°).", "The strongest bonds, judged by their lengths, form layers, and the shortest contact between those is Se–Se at 3.69 Å.", "The formation energy is relative to ω-Zr (lower in r²SCAN+rVV10 than its usual form), black P (measured enthalpies usually start from red P or else from white P, which lies higher) and trigonal Se.", "No lower state came from starting with parallel spins.", "Its electrons could fill whole bands, but these overlap the next by at least 0.88 eV."]}, "run_times": {"relaxation_and_ground_state": ["The learned potential PET-MAD, first guess at the structure, which DFT may not use (11 atoms): 10 s on 4 vCPUs (AMD EPYC).", "r²SCAN+rVV10 single point, 2 runs (11 atoms): 9 s (49 k-points, spin-polarised) and 9 s (196 k-points, light settings) on 4 vCPUs (AMD EPYC).", "r²SCAN+rVV10 single point, 2 runs (11 atoms, 196 k-points, spin-polarised, light settings): 8 s each on 16 vCPUs (AMD EPYC).", "r²SCAN+rVV10 relaxation, 2 runs (11 atoms): 10 s (392 k-points, 3 steps) and 13 s (200 k-points, 7 steps) on 16 vCPUs (AMD EPYC).", "r²SCAN+rVV10 single point with band energies (11 atoms, 256 k-points, bands at 148 k-points): 14 s on 16 vCPUs (AMD EPYC).", "Together these used 16 vCPU-minutes."]}}